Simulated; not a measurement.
{"formula": "Na2CuO2", "space_group": "Immm", "property": "magnetic ground state among collinear orders", "method": {"name": "r²SCAN+U (U = 3 eV on Cu)", "program": "dft", "known_error": "It can choose the wrong order, or give one to a crystal that really has none, and on three antiferromagnets of divalent Cu in our tests, r²SCAN with a U made the strongest coupling 1.3 to 1.9 times the measured one. Its competing phases and elements may have used any of our builds. Put on one zero, their energies agreed within 0.13 meV per atom in nine of ten, but about one magnetic run in fifty ended in another state."}, "notes": ["The moments are spins alone, and a site's is that within a sphere whose radius is about 0.4 of its atom's shortest bond.", "In our tests on ten oxides and oxychlorides of divalent Cu, the gap in r²SCAN with a U missed measured ones by 0.4 eV on average, and was from 1.0 too narrow to 0.4 too wide."], "caution": "Some of these results are doubtful; see the notes after them.", "structure": {"cell": {"a": 2.945, "b": 4.466, "c": 9.857}, "sites": [["Na", "4i", 0, 0, 0.3113], ["Cu", "2a", 0, 0, 0], ["O", "4j", 0.5, 0, 0.1324]], "relaxed_in": "r²SCAN+U (U = 3 eV on Cu)", "starting_structure": "a calculated one from the Materials Project"}, "values": {"magnetic_order": "antiferromagnetic", "kind_of_order_is_decided_in_this_method": true, "net_moment_μB_per_formula_unit": 0.0, "site_moments_μB": {"Cu": [0.63, -0.63], "O": [0.18, -0.18, 0.0]}, "list_of_orders": [{"order": "the ground state's order (spins opposed in half of the Cu–Cu pairs at 2.95 Å, all at 4.47 Å and half at 5.61 Å)", "energy_meV_per_magnetic_atom": -6.9}, {"order": "spins opposed in half of the Cu–Cu pairs at 2.95 Å, half at 4.47 Å and half at 5.61 Å", "energy_meV_per_magnetic_atom": -6.7}, {"order": "spins opposed in half of the Cu–Cu pairs at 2.95 Å, none at 4.47 Å and 1/4 at 5.61 Å", "energy_meV_per_magnetic_atom": -6.6}, {"order": "spins opposed in half of the Cu–Cu pairs at 2.95 Å, half at 4.47 Å and 3/4 at 5.61 Å", "energy_meV_per_magnetic_atom": -6.6}, {"order": "parallel spins", "energy_meV_per_magnetic_atom": 0}, {"order": "spins opposed in all of the Cu–Cu pairs at 2.95 Å, all at 4.47 Å and half at 5.61 Å", "energy_meV_per_magnetic_atom": 10.2}]}, "ground_state": {"method": "r²SCAN+U", "program": "dft", "energy_above_hull_meV_per_atom": 14}, "notes_on_the_results": {"notes": ["By their coarse meshes of k-points, the list's energies can be several meV off.", "The crystal lies 14 meV per atom above another structure of this formula, one from the Materials Project in space group Cmc2_1.", "Spins are opposed in half of the Cu–Cu pairs at 2.95 Å.", "This is the lowest state found from 11 collinear starts. The list's distances and energies, per Cu, are from rougher runs with fewer k-points, on the structure relaxed from parallel spins. With the two compared states relaxed and with the full k-points, this state lies 7.4 meV per Cu below parallel spins. The list leaves out further states, from −6.4 up.", "The electrons with a U may settle in several states, and this is the lowest that a search found in this cell."]}}